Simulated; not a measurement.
{"formula": "Mg8Pd2Zn", "space_group": "C2/m", "property": "Bader charges", "method": {"name": "r²SCAN, with Bader's analysis of the density", "program": "our DFT code", "known_error": "In our tests on over 100 crystals, our DFT code's and VASP's mean charges of an element differed by 0.01 e in the median, and by about 0.3 e at most, in perchlorates, where our DFT code's match a calculation with all the electrons."}, "notes": ["Sites are numbered by element in the order of the structure's list, and are given only where an element's atoms differ by 0.05 e or more.", "A Bader charge is not an oxidation state: in a salt it's usually smaller, and in an alloy it also counts how the atoms share the space.", "Our own script averages the atoms' charges, and gives any maximum of the density on a bond between two like atoms of a non-metal or metalloid to those atoms.", "Electrons between the atoms, as in an electride, count as an atom's unless the density has a maximum there."], "values": {"mean_charges_e": {"Mg": 1.4, "Pd": -4.07, "Zn": -3.08}, "charges_of_unlike_sites_e": {"Mg1": 1.4, "Mg2": 1.43, "Mg3": 1.41, "Mg4": 1.37}, "mean_basin_volumes_Å3": {"Mg": 8.0, "Pd": 50.2, "Zn": 45.4}}, "structure": {"cell": {"a": 15.147, "b": 4.535, "c": 6.609, "beta": 112.72}, "sites": [["Mg", "4i", 0.11, 0, 0.4474], ["Mg", "4i", 0.1702, 0, 0.9313], ["Mg", "4i", 0.3173, 0, 0.7419], ["Mg", "4i", 0.4749, 0, 0.2457], ["Pd", "4i", 0.3144, 0, 0.3291], ["Zn", "2a", 0, 0, 0]], "relaxed_in": "r²SCAN", "starting_structure": "a calculated one from the Alexandria database"}, "ground_state": {"method": "r²SCAN", "program": "our DFT code", "energy_above_hull_meV_per_atom": 30, "magnetic_order": "none"}, "run_times": {"this_property": ["Our DFT code, r²SCAN single point with Bader charges (11 atoms, 432 k-points): 15 s on 16 vCPUs (AMD EPYC)."]}}